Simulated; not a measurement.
{"formula": "La2YAu", "space_group": "Imm2", "property": "electric field gradients and quadrupole couplings", "method": {"name": "r²SCAN", "program": "dft", "known_error": "These runs use's own PAW data, which differ from the ground state's."}, "notes": ["The gradients are for atoms at rest. Vzz is the tensor's principal value of largest size. A coupling is the size of eQVzz/h, for the isotope's tabulated quadrupole moment Q (Stone, IAEA, INDC(NDS)-0833, 2021). A site's number counts its element's sites in the structure's order.", "Spin–orbit coupling is left out, which can move the gradients at and beside Au. In our tests it moved some heavy elements' by next to nothing, and Bi's in Bi₂Se₃ by over half."], "caution": "Some of these results are doubtful; see the notes after them.", "values": {"sites": {"La1": {"Vzz_1e21_V_per_m2": 13.9, "asymmetry": 0.33, "isotope": "139La", "quadrupole_coupling_size_MHz": 69.3, "highest_NQR_line_MHz": 14.7}, "La2": {"Vzz_1e21_V_per_m2": -6.21, "asymmetry": 0.43, "isotope": "139La", "quadrupole_coupling_size_MHz": 30.9, "highest_NQR_line_MHz": 6.5}, "Y": {"Vzz_1e21_V_per_m2": 10.9, "asymmetry": 0.14}, "Au": {"Vzz_1e21_V_per_m2": -14.3, "asymmetry": 0.29, "Vzz_axis": "along b", "isotope": "197Au", "quadrupole_coupling_size_MHz": 189, "highest_NQR_line_MHz": 95.9}}}, "structure": {"cell": {"a": 3.82, "b": 5.564, "c": 11.737}, "sites": [["La", "2a", 0, 0, 0], ["La", "2b", 0, 0.5, 0.2032], ["Y", "2a", 0, 0, 0.409], ["Au", "2b", 0, 0.5, 0.7193]], "relaxed_in": "r²SCAN", "starting_structure": "a calculated one from the Alexandria database"}, "ground_state": {"method": "r²SCAN", "program": "dft", "energy_above_hull_meV_per_atom": 101, "magnetic_order": null}, "notes_on_the_results": {"notes": ["By Löwdin's projections in the DFT code, Au's d orbitals hold 9.57 electrons, and dxy + dx²−y² − (dxz + dyz)/2 − dz² is −0.01, with z along the axis of Vzz. These counts move charge from anions to cations, so they compare only between sites with like neighbours, and to about 0.03 electron. A positive imbalance makes Vzz more positive, but uneven p orbitals, which aren't counted, often outweigh it.", "The gradient at Au is less sure than the known error says. Those of linear gold(I) were 11 to 38% too small, and those of square-planar gold(III) up to 1.9 mm/s off, most of all where the measured one is near zero.", "At La1, La2 and Y, a coarser mesh of k-points may change the gradient by up to a quarter, or by 0.04 × 10²¹ V/m² where it is small.", "The remaining notes are on the crystal's structure and ground state.", "The crystal's relaxation began in space group Cm with 4 atoms in the primitive cell, and ended within 0.03 Å of the higher symmetry of space group Imm2."]}, "run_times": {"this_property": ["r²SCAN single point with electric field gradients (4 atoms, 8,232 k-points): 46 s on 16 vCPUs (Intel Xeon).", "r²SCAN single point with electric field gradients on a coarser k-mesh as a check (4 atoms, 3,087 k-points): 88 s on 4 vCPUs (Intel Xeon).", "r²SCAN single point (4 atoms, 1,728 k-points): 92 s on 4 vCPUs (Intel Xeon).", "Together these used 24 vCPU-minutes."]}}